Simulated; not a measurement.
{"what": "Decomposition of Al(N(CH3)2)Cl2 in the gas", "formula": "AlC2H6NCl2", "about": "The first step by which one uncharged molecule falls into two, in the gas, which competes with atomic layer deposition. Routes of several steps, chains of radicals, reactions between molecules and those on surfaces weren't searched, and any of them can be far faster. The molecule is a precursor, a co-reactant or a possible by-product of a cycle that deposits a conductor, and may never have been made. Formulas show which atoms are joined, and no multiple bonds.", "method": {"program": "The DFT code, in Gaussian basis sets, with all electrons and scalar relativity (X2C), but for the values that are marked as in plane waves.", "search": "The learned potential OrbMol-v2 searched each species' shapes, conformers and spins. It also ranked the breaking of every bond outside a ring, and the usual eliminations, in which an atom or group moves through a ring of up to six to another that then leaves. It sought the saddles of up to six with low products. DFT followed the loss of each ligand from a metal, and what the potential found likeliest of the rest. Retro-ene steps, those that break two bonds of a ring, and most within one alkyl group weren't searched.", "structures": "The lowest few forms of each low spin, and the saddles, were relaxed in PBE0-D3(BJ), which also gave the harmonic vibrations. That used x2c-TZVPPall on C and H, and the energies' basis on other atoms.", "energies": "Single points on those structures, each with a search for lower electronic states, in x2c-TZVPPall (quadruple zeta from K on) with added diffuse functions, and with no counterpoise correction. Open shells are unrestricted, and so is a singlet where that lowers it. Each species has the spin that is lowest in ωB97M-V, which is the main method, and a saddle has the molecule's. ωB97M(2) is a double hybrid, which can fail badly for a partly filled d shell.", "CCSD(T)": "On restricted Hartree–Fock orbitals, in x2c-TZVPPall, plus MP2's change on going to x2c-QZVPPall with added diffuse functions. Hf to Hg instead have cc-pwCVTZ-PP and cc-pwCVQZ-PP, with core potentials. The valence is correlated, with any shells just under it. It isn't extrapolated to a complete basis.", "plane_waves": "Four functionals that are used on metals' surfaces are shown for comparison, and enter no rate. They are PAW single points on the same structures and spins, with 10 Å or more between periodic images, and cutoffs centred on 510 or 570 eV. RPBE has no dispersion, and optB88-vdW is close kin to rev-vdW-DF2, so their agreement shows little.", "thermal_terms": "An ideal gas of rigid rotors with unscaled harmonic vibrations, in one conformer. The entropy of modes under about 100 cm⁻¹ is damped by Grimme's formula. All the methods share these terms, and the spin–orbit shift.", "charges_and_bond_orders": "Intrinsic charges come from the DFT code's own form of intrinsic atomic orbitals, and bond orders are Wiberg–Mayer indices in similar orbitals.", "rates": "A channel with a saddle has transition-state theory's rate, with no tunnelling. One without is a rough ceiling, as no path was calculated: the equilibrium constant, times the rate at which its products would rejoin at every collision of hard spheres 5 Å across. That ceiling and kT/h cap every channel. A barrier to rejoining, a change of spin or the need to line up can make the real rate lower by powers of ten. Each is then slowed to 100 Pa of N2 by Lindemann and Hinshelwood's formula, with strong collisions and harmonic states. They're forward rates alone, and an error of 10 kJ/mol changes one 8-fold at 300 °C. The shared entropies' error can be tenfold too, and isn't in the spread."}, "check_against_measurements": "A check on 9 measured activation energies (of β-hydride elimination from alkyls of B, Al and Ga, and of the decay of SiH4, Si2H6 and GeH4) missed its marks, as only 5 gave a saddle in PBE0. With ωB97M-V added for such saddles, 9 of the same cases give one, and ωB97M-V is off by a mean of 10 kJ/mol (6.3%), and most on Si2H6, whose saddle lies under its products. Its changes between like molecules are 83% off, and too few are clear for a verdict. On 36 measured main-group bond enthalpies (nearly all to H, halogens or alkyls, and none of them to Ga or In), ωB97M-V is off by a mean of 10 kJ/mol (3.1%), and passes the marks that were set beforehand. Those had too few cases like this molecule's fastest channel to check it. Against 5 measured rates of silanes' and aluminium alkyls' eliminations at high pressure, the rates were off by a mean factor of 18.1 in ωB97M-V, 19.8 in PBE0-D3(BJ) and 86.0 in r²SCAN-D4. As free-energy barriers, in ωB97M-V, 8 differences between them of over 0.2 eV (0.68 on average) were 29% off, and 100% had the right sign. So ωB97M-V missed our pass mark (tenfold, with differences under 50% off and 85% right in sign). No transition metal's rate was checked, nor the slowing at low pressure.", "searched": {"starts_of_the_molecule": 28, "channels_ranked_by_the_learned_potential": 8, "saddles_sought": 2, "saddles_that_it_found": 2}, "channels": [{"reaction": "Al(N(CH3)2)Cl2 → AlHCl2 + CH3NCH2", "how": "H moves from C to Al through a ring of 4 atoms, and the bond between that Al and N breaks", "products_less_the_molecule": {"enthalpy_at_298_K_kJ_per_mol": {"ωB97M-V": 183.6, "PBE0-D3(BJ)": 193.1, "r²SCAN-D4": 189.3, "ωB97M(2)": 184.4, "CCSD(T)": 182.0}, "agreement": "They agree on its sign, and span 11 kJ/mol, or 6% of ωB97M-V's.", "the_same_in_plane_waves": {"rev-vdW-DF2": 171.2, "r²SCAN+rVV10": 191.5, "optB88-vdW": 171.0, "RPBE": 141.6}, "PBE0-D3(BJ)_entropy_at_298_K_and_1_bar_J_per_mol_K": 170}, "saddle": {"notes": "It's the lowest of 16 tries with the learned potential, refined in PBE0-D3(BJ). It was followed downhill to both sides in PBE0-D3(BJ). In ωB97M-V's enthalpy it lies below the separate products.", "over_the_molecule": {"enthalpy_at_298_K_kJ_per_mol": {"ωB97M-V": 164.9, "PBE0-D3(BJ)": 158.8, "r²SCAN-D4": 148.6, "ωB97M(2)": 168.8, "CCSD(T)": 167.5}, "agreement": "They agree on its sign, and span 20 kJ/mol, or 12% of ωB97M-V's.", "the_same_in_plane_waves": {"rev-vdW-DF2": 144.0, "r²SCAN+rVV10": 147.1, "optB88-vdW": 144.2, "RPBE": 145.2}, "PBE0-D3(BJ)_entropy_at_298_K_and_1_bar_J_per_mol_K": 5}, "in_PBE0-D3(BJ)": {"imaginary_wavenumber_cm⁻¹": 557, "breaking": [{"bond": "C–H", "length_Å": 1.775, "PBE0_order": 0.27}, {"bond": "Al–N", "length_Å": 1.93, "PBE0_order": 0.45}], "forming": [{"bond": "Al–H", "length_Å": 1.692, "PBE0_order": 0.48}], "atoms_Å": "Al 0.000 0.000 0.000; C -2.103 0.686 0.218; H -1.421 -0.860 -0.325; H -3.007 0.268 0.664; H -2.174 0.956 -0.833; N -1.144 1.235 0.943; C -1.269 1.110 2.389; H -1.427 0.073 2.708; H -2.105 1.717 2.743; H -0.357 1.470 2.859; Cl 1.187 -1.019 1.396; Cl 0.816 0.761 -1.775"}}, "forward_rate_at_300_°C": {"log10_per_s_in_100_Pa_of_N2": {"ωB97M-V": -1.8, "PBE0-D3(BJ)": -1.2, "r²SCAN-D4": -0.3, "ωB97M(2)": -2.1, "CCSD(T)": -2.0}, "in_ωB97M-V": {"at_high_pressure": {"log10_per_s": -1.8, "Arrhenius_energy_kJ_per_mol": 168, "log10_of_the_prefactor_per_s": 13.6}, "log10_of_the_share_of_10_Pa_of_this_reactant_that_this_step_alone_would_split_at_equilibrium": -1.9}}}, {"reaction": "Al(N(CH3)2)Cl2 → AlCl2 + N(CH3)2", "how": "a ligand leaves the metal", "products_less_the_molecule": {"enthalpy_at_298_K_kJ_per_mol": {"ωB97M-V": 394.6, "PBE0-D3(BJ)": 368.1, "r²SCAN-D4": 359.4, "ωB97M(2)": 394.9, "CCSD(T)": 395.9}, "agreement": "They agree on its sign, and span 37 kJ/mol, or 9% of ωB97M-V's.", "the_same_in_plane_waves": {"rev-vdW-DF2": 361.1, "r²SCAN+rVV10": 360.6, "optB88-vdW": 361.8, "RPBE": 321.9}, "PBE0-D3(BJ)_entropy_at_298_K_and_1_bar_J_per_mol_K": 190}, "ceiling_on_the_forward_rate_at_300_°C": {"log10_per_s_in_100_Pa_of_N2": {"ωB97M-V": -16.2, "PBE0-D3(BJ)": -13.8, "r²SCAN-D4": -13.0, "ωB97M(2)": -16.2, "CCSD(T)": -16.3}, "in_ωB97M-V": {"at_high_pressure": {"log10_per_s": -16.2, "Arrhenius_energy_kJ_per_mol": 392, "log10_of_the_prefactor_per_s": 19.5}, "log10_of_the_share_of_10_Pa_of_this_reactant_that_this_step_alone_would_split_at_equilibrium": -11.0}}}, {"reaction": "Al(N(CH3)2)Cl2 → Al(CH3NCH2)Cl2 + H", "how": "a covalent bond breaks", "products_less_the_molecule": {"enthalpy_at_298_K_kJ_per_mol": {"ωB97M-V": 383.5, "PBE0-D3(BJ)": 369.9, "r²SCAN-D4": 364.5, "ωB97M(2)": 387.4, "CCSD(T)": 387.0}, "agreement": "They agree on its sign, and span 23 kJ/mol, or 6% of ωB97M-V's.", "the_same_in_plane_waves": {"rev-vdW-DF2": 375.1, "r²SCAN+rVV10": 364.5, "optB88-vdW": 372.4, "RPBE": 354.4}, "PBE0-D3(BJ)_entropy_at_298_K_and_1_bar_J_per_mol_K": 142}, "ceiling_on_the_forward_rate_at_300_°C": {"log10_per_s_in_100_Pa_of_N2": {"ωB97M-V": -16.9, "PBE0-D3(BJ)": -15.7, "r²SCAN-D4": -15.2, "ωB97M(2)": -17.2, "CCSD(T)": -17.2}, "in_ωB97M-V": {"at_high_pressure": {"log10_per_s": -16.9, "Arrhenius_energy_kJ_per_mol": 385, "log10_of_the_prefactor_per_s": 18.2}, "log10_of_the_share_of_10_Pa_of_this_reactant_that_this_step_alone_would_split_at_equilibrium": -11.7}}}, {"reaction": "Al(N(CH3)2)Cl2 → Al(N(CH3)2)Cl + Cl", "how": "a ligand leaves the metal", "products_less_the_molecule": {"enthalpy_at_298_K_kJ_per_mol": {"ωB97M-V": 505.8, "PBE0-D3(BJ)": 482.5, "r²SCAN-D4": 486.0, "ωB97M(2)": 493.9, "CCSD(T)": 492.0}, "agreement": "They agree on its sign, and span 23 kJ/mol, or 5% of ωB97M-V's.", "the_same_in_plane_waves": {"rev-vdW-DF2": 474.6, "r²SCAN+rVV10": 486.9, "optB88-vdW": 472.8, "RPBE": 451.5}, "spin–orbit_shift_within_those_kJ_per_mol (only degenerate radicals' and atoms' first-order lowering)": -3.7, "PBE0-D3(BJ)_entropy_at_298_K_and_1_bar_J_per_mol_K": 141}, "ceiling_on_the_forward_rate_at_300_°C": {"log10_per_s_in_100_Pa_of_N2": {"ωB97M-V": -28.8, "PBE0-D3(BJ)": -26.7, "r²SCAN-D4": -27.0, "ωB97M(2)": -27.7, "CCSD(T)": -27.6}, "in_ωB97M-V": {"at_high_pressure": {"log10_per_s": -28.8, "Arrhenius_energy_kJ_per_mol": 505, "log10_of_the_prefactor_per_s": 17.2}, "log10_of_the_share_of_10_Pa_of_this_reactant_that_this_step_alone_would_split_at_equilibrium": -17.3}}}], "these_channels_together": {"conditions": "10 Pa of the vapour in 100 Pa of N2. In ωB97M-V at 300 °C the fastest is Al(N(CH3)2)Cl2 → AlHCl2 + CH3NCH2, which has the rate of its saddle. It's for single molecules, with no oligomer counted.", "fastest_of_them_at_300_°C": "the same in every method", "log10_of_the_forward_rate_per_s": {"100 °C": {"ωB97M-V": -9.9, "PBE0-D3(BJ)": -9.1, "r²SCAN-D4": -7.8, "ωB97M(2)": -10.5, "CCSD(T)": -10.3}, "200 °C": {"ωB97M-V": -5.0, "PBE0-D3(BJ)": -4.3, "r²SCAN-D4": -3.3, "ωB97M(2)": -5.4, "CCSD(T)": -5.3}, "300 °C": {"ωB97M-V": -1.8, "PBE0-D3(BJ)": -1.2, "r²SCAN-D4": -0.3, "ωB97M(2)": -2.1, "CCSD(T)": -2.0}, "400 °C": {"ωB97M-V": 0.5, "PBE0-D3(BJ)": 1.0, "r²SCAN-D4": 1.7, "ωB97M(2)": 0.2, "CCSD(T)": 0.3}}, "spread_across_methods_in_powers_of_ten": {"100 °C": 2.7, "200 °C": 2.2, "300 °C": 1.8, "400 °C": 1.5}, "°C_at_which_the_forward_rate_reaches_0.01_per_s": {"ωB97M-V": 290, "PBE0-D3(BJ)": 270, "r²SCAN-D4": 240, "ωB97M(2)": 305, "CCSD(T)": 300}, "°C_at_which_Al(N(CH3)2)Cl2 → AlHCl2 + CH3NCH2_alone_would_split_1%_of_10_Pa_of_its_reactant_at_equilibrium": {"ωB97M-V": 290, "PBE0-D3(BJ)": 320, "r²SCAN-D4": 305, "ωB97M(2)": 290, "CCSD(T)": 285}}, "species": [{"species": "Al(N(CH3)2)Cl2", "spin_in_ωB97M-V": "singlet", "in_PBE0-D3(BJ)": {"ligands": [{"ligand": "N(CH3)2", "count": 1, "distances_Å": {"Al–N": [1.751]}, "summed_bond_order": 0.91, "intrinsic_charge_e": -0.35}, {"ligand": "Cl", "count": 2, "distances_Å": {"Al–Cl": [2.084]}, "summed_bond_order": 0.94, "intrinsic_charge_e": -0.37}], "centre's_charge_e": {"intrinsic": 1.08, "Bader": 2.4}, "dipole_moment_D": 2.26, "highest_filled_level_eV": -6.86, "orbital_gap_eV": 6.0, "zero_point_energy_kJ_per_mol": 225.8, "entropy_at_298_K_J_per_mol_K": 379, "atoms_Å": "Al 0.000 0.000 0.000; C -2.818 0.150 -0.061; H -3.473 -0.680 0.232; H -3.377 1.082 0.090; H -2.609 0.053 -1.127; N -1.595 0.146 0.709; C -1.831 0.274 2.129; H -2.450 -0.551 2.504; H -2.354 1.211 2.360; H -0.892 0.269 2.683; Cl 1.695 0.002 1.213; Cl 0.222 -0.178 -2.065"}}, {"species": "AlCl2", "spin_in_ωB97M-V": "doublet", "in_PBE0-D3(BJ)": {"ligands": [{"ligand": "Cl", "count": 2, "distances_Å": {"Al–Cl": [2.101]}, "summed_bond_order": 1.0, "intrinsic_charge_e": -0.36}], "centre's_charge_e": {"intrinsic": 0.72, "Bader": 1.63}, "atoms_Å": "Al 0.000 0.000 0.000; Cl 0.982 0.994 1.569; Cl 0.280 -2.070 -0.223"}}, {"species": "N(CH3)2", "spin_in_ωB97M-V": "doublet", "in_PBE0-D3(BJ)": {"bond_lengths_Å": {"C–H": [1.09, 1.1], "C–N": [1.43]}, "atoms_Å": "C 0.000 0.000 0.000; H 0.303 0.885 -0.580; H 0.842 -0.690 0.051; H -0.813 -0.475 -0.570; N -0.434 0.366 1.310; C -1.540 1.269 1.267; H -2.394 0.826 0.733; H -1.858 1.538 2.274; H -1.280 2.189 0.720"}}, {"species": "Al(N(CH3)2)Cl", "spin_in_ωB97M-V": "doublet", "in_PBE0-D3(BJ)": {"ligands": [{"ligand": "N(CH3)2", "count": 1, "distances_Å": {"Al–N": [1.773]}, "summed_bond_order": 0.96, "intrinsic_charge_e": -0.35}, {"ligand": "Cl", "count": 1, "distances_Å": {"Al–Cl": [2.119]}, "summed_bond_order": 0.96, "intrinsic_charge_e": -0.38}], "centre's_charge_e": {"intrinsic": 0.73, "Bader": 1.61}, "atoms_Å": "Al 0.000 0.000 0.000; C 2.744 -0.127 0.775; H 3.404 0.749 0.786; H 2.268 -0.203 1.754; H 3.375 -1.014 0.635; N 1.752 -0.021 -0.271; C 2.340 0.081 -1.585; H 1.568 0.160 -2.354; H 2.956 -0.797 -1.819; H 2.985 0.966 -1.668; Cl -0.679 -0.163 2.001"}}, {"species": "Cl", "spin_in_ωB97M-V": "doublet"}, {"species": "Al(CH3NCH2)Cl2", "spin_in_ωB97M-V": "doublet", "in_PBE0-D3(BJ)": {"ligands": [{"ligand": "CH3NCH2", "count": 1, "distances_Å": {"Al–N": [1.775]}, "summed_bond_order": 0.83, "intrinsic_charge_e": -0.37}, {"ligand": "Cl", "count": 2, "distances_Å": {"Al–Cl": [2.078]}, "summed_bond_order": 0.96, "intrinsic_charge_e": -0.36}], "centre's_charge_e": {"intrinsic": 1.09, "Bader": 2.39}, "atoms_Å": "Al 0.000 0.000 0.000; C -0.760 -2.550 0.796; H -1.098 -2.104 1.718; H -0.854 -3.612 0.619; N -0.202 -1.755 -0.176; C 0.223 -2.454 -1.377; H 0.651 -1.757 -2.097; H -0.626 -2.958 -1.849; H 0.979 -3.208 -1.137; Cl -0.625 0.938 1.746; Cl 0.862 1.099 -1.543"}}, {"species": "H", "spin_in_ωB97M-V": "doublet"}, {"species": "AlHCl2", "spin_in_ωB97M-V": "singlet", "in_PBE0-D3(BJ)": {"ligands": [{"ligand": "Cl", "count": 2, "distances_Å": {"Al–Cl": [2.081]}, "summed_bond_order": 0.97, "intrinsic_charge_e": -0.36}, {"ligand": "H", "count": 1, "distances_Å": {"Al–H": [1.561]}, "summed_bond_order": 0.88, "intrinsic_charge_e": -0.23}], "centre's_charge_e": {"intrinsic": 0.96, "Bader": 2.33}, "atoms_Å": "Al 0.000 0.000 0.000; Cl 1.600 0.679 -1.145; Cl 0.069 -1.948 0.728; H -1.218 0.928 0.305"}}, {"species": "CH3NCH2", "spin_in_ωB97M-V": "singlet", "in_PBE0-D3(BJ)": {"bond_lengths_Å": {"C–H": [1.09, 1.1], "C–N": [1.26, 1.44]}, "atoms_Å": "C 0.000 0.000 0.000; H 0.490 0.944 -0.275; H -1.029 0.052 0.350; N 0.572 -1.117 -0.072; C 1.933 -1.149 -0.540; H 2.561 -1.608 0.227; H 1.991 -1.792 -1.421; H 2.336 -0.158 -0.790"}}], "relaxed_again_in_plane_waves": {"method": "From the same search, relaxed in rev-vdW-DF2 with the spin held, and with vibrations by finite differences. Its entropy is harmonic, at 1 bar, with softer modes raised to 50 cm⁻¹.", "species": [{"species": "Al(N(CH3)2)Cl2", "in_rev-vdW-DF2": {"spin": "singlet", "entropy_at_298_K_J_per_mol_K": 386, "wavenumbers_cm⁻¹_(imaginary_as_negative)": "68 112 139 146 209 231 262 292 320 428 591 679 992 1057 1083 1130 1155 1275 1402 1426 1430 1439 1453 1474 2883 2887 2915 2925 3016 3017"}}]}, "run_times": ["search over shapes, conformers and spins, with the learned potential OrbMol-v2, 7 runs (3 to 12 atoms): 14 to 65 s each on 4 vCPUs (AMD EPYC, Intel Xeon).", "rev-vdW-DF2 relaxations and vibrations in plane waves, in the DFT code (12 atoms): 726 s on 8 vCPUs (AMD EPYC).", "single points in four functionals in plane waves, in the DFT code, 11 runs (1 to 12 atoms): 64 to 276 s each on 8 vCPUs (AMD EPYC).", "PBE0-D3(BJ) relaxations and vibrations, in the DFT code, 9 runs (1 to 12 atoms): 3 to 211 s each on 4 vCPUs (AMD EPYC).", "single points in four functionals, with PBE0's charges and bond orders, in the DFT code, 10 runs (1 to 12 atoms): 4 to 114 s each on 4 vCPUs (AMD EPYC).", "survey of the ways to fall apart, with the learned potential OrbMol-v2 (12 atoms): 35 s on 4 vCPUs (Intel Xeon).", "CCSD(T) in a triple-zeta basis, and MP2 in a quadruple-zeta one, in the DFT code, 4 runs (11 to 12 atoms): 31 to 243 s each on 16 vCPUs (AMD EPYC).", "CCSD(T) in a triple-zeta basis, and MP2 in a quadruple-zeta one, in the DFT code, 4 runs (1 to 4 atoms): 2 to 10 s each on 4 vCPUs (AMD EPYC).", "CCSD(T) in a triple-zeta basis, and MP2 in a quadruple-zeta one, in the DFT code, 2 runs (8 to 9 atoms): 12 to 25 s each on 8 vCPUs (AMD EPYC).", "search for a saddle point, with the learned potential OrbMol-v2, 2 runs (12 atoms): 128 to 135 s each on 4 vCPUs (AMD EPYC, Intel Xeon).", "PBE0-D3(BJ) saddle search and vibrations, in the DFT code (12 atoms): 375 s on 4 vCPUs (AMD EPYC)."]}